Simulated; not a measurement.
{"formula": "PbBr2", "space_group": "Pnma", "property": "relaxed structure and ground state", "method": {"name": "r²SCAN0", "program": "dft", "in_general": "The crystal is relaxed with density functional theory in a plane-wave PAW code, using r²SCAN0, a hybrid of r²SCAN with a quarter of exact exchange, with spin. DFT starts from a learned potential's guess (PET-MAD or PET-OMat) where that lies near the starting structure, and from the starting structure too where the guess goes far. A few collinear magnetic orders are tried wherever a moment survives, and the relaxation keeps the starting symmetry unless such an order lowers it. All this is at 0 K, for perfectly ordered crystals, without zero-point energy, spin–orbit coupling, a Hubbard U or long-range dispersion forces. Here r²SCAN relaxes each crystal first and searches its magnetic orders. r²SCAN0 then relaxes it again on a coarser k-mesh, and its energy is corrected to the usual mesh by the change that r²SCAN shows between the two. In HSE06, where we tested it, that leaves an error of about 2 meV per atom in an insulator, and up to 20 in a metal. Where both functionals give a crystal no moments and a gap of over 0.15 eV, and r²SCAN shows that the coarser mesh displaces its structure, that is corrected in the same way.", "caveats": ["Spin–orbit coupling, which is left out, may narrow this gap. In our tests on 186 insulators with lead, pooled over methods from PBE and r²SCAN to hybrids and G₀W₀, it took 0.3 eV off the gap in the median, and up to 1.4."]}, "values": {"volume_Å3_per_atom": 31.45, "density_g_per_cm3": 6.46, "formation_energy_eV_per_atom": -1.104, "band_gap_eV": 4.99, "least_direct_gap_eV": 5.13, "magnetic_order": "none"}, "structure": {"cell": {"a": 8.144, "b": 4.731, "c": 9.795}, "sites": [["Pb", "4c", 0.2327, 0.25, 0.0785], ["Br", "4c", 0.0127, 0.25, 0.8442], ["Br", "4c", 0.1419, 0.25, 0.4176]], "relaxed_in": "r²SCAN0", "starting_structure": "a measured one from the Crystallography Open Database", "before_relaxation": {"space_group": "Pnma", "cell": {"a": 8.068, "b": 4.767, "c": 9.466}, "sites": [["Pb", "4c", 0.235, 0.25, 0.087], ["Br", "4c", 0.02, 0.25, 0.83], ["Br", "4c", 0.14, 0.25, 0.43]]}}, "measured": ["Measured at an unlisted temperature: a = 8.068 Å, b = 4.767 Å and c = 9.466 Å (Wyckoff, Crystal Structures, volume 1, 1963; COD 9009196). The relaxed volume is 3.7% larger. In the measured cell, the relaxed fractional coordinates put every atom within 0.15 Å of its measured place."], "notes_on_the_results": {"notes": ["Relaxed PbBr₂: space group Pnma, 12 atoms in the primitive cell, 31.45 Å³ per atom, 6.46 g/cm³", "Neighbours: Pb has 7 Br at 2.91 to 3.40 Å [2 more Br at 4.08 Å]. Br1 has 3 Pb (1 at 2.91 and 2 at 3.19 Å). Br2 has 4 Pb (2 at 3.02, 1 at 3.33 and 1 at 3.40 Å).", "Formation energy: −1.104 eV per atom, from fcc Pb (space group Fm-3m) and solid Br₂ (space group Cmce).", "Magnetism: no moments.", "r²SCAN had relaxed the crystal to 31.57 Å³ per atom.", "Band gap (r²SCAN0): 4.99 eV, indirect, from a point near k = (0.45, 0.41, 0.03) to a point near k = (0.42, 0, 0.4). The least direct gap is 5.13 eV, at a point near k = (0.42, 0, 0.4). Spin–orbit coupling, which is left out, may narrow this gap. In our tests on 186 insulators with lead, pooled over methods from PBE and r²SCAN to hybrids and G₀W₀, it took 0.3 eV off the gap in the median, and up to 1.4. On this structure r²SCAN's gap is 3.55 eV, and its least direct gap is 3.67 eV. Here k is in the reciprocal axes of the conventional cell."]}, "run_times": {"this_calculation": ["r²SCAN single point, 3 runs (12 atoms): from 3 s (8 k-points) to 38 s (45 k-points, spin-polarised) on 4 vCPUs, summing to 50 s.", "r²SCAN relaxation (12 atoms, 45 k-points, 6 steps): 31 s on 4 vCPUs (AMD EPYC).", "r²SCAN relaxation (12 atoms, 108 k-points, 2 steps): 10 s on 16 vCPUs (AMD EPYC).", "r²SCAN0 relaxation (12 atoms, 8 k-points, 6 steps): 2.3 min on 16 vCPUs (Intel Xeon).", "r²SCAN single point with band energies, 2 runs (12 atoms, 45 k-points): 5 s (bands at 56 k-points) and 10 s (bands at 43 k-points) on 16 vCPUs.", "r²SCAN single point with band energies, 2 runs (12 atoms, 45 k-points): 10 s (bands at 25 k-points) and 16 s (bands at 32 k-points) on 4 vCPUs.", "r²SCAN0 single point with band energies (12 atoms, 16 k-points, bands at 5 k-points): 2.0 min on 16 vCPUs (Intel Xeon).", "Together these used 82 vCPU-minutes."]}}